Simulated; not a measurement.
{"formula": "La3RuTe2", "space_group": "I4/mmm", "property": "plasma frequency and Fermi velocity", "method": {"name": "r²SCAN+rVV10", "program": "The DFT code and BoltzTraP2 26.3.1", "known_error": "In our tests on 28 metals, its plasma frequencies missed the measured ones by 13% in the median and were mostly too high, most of all in the magnets Fe and FeSn, at 1.7 and 2.6 times the measured."}, "notes": ["BoltzTraP2 interpolated the bands from 108 irreducible k-points. The sums over the Fermi surface are at 300 K, without spin–orbit coupling. The plasma frequency is Drude's, unscreened. All electrons are taken to have one mean free path λ, which isn't calculated. Correlations that make electrons heavier are left out."], "structure": {"cell": {"a": 4.492, "c": 18.815}, "sites": [["La", "2a", 0, 0, 0], ["La", "4e", 0, 0, 0.362], ["Ru", "2b", 0, 0, 0.5], ["Te", "4e", 0, 0, 0.176]], "relaxed_in": "r²SCAN+rVV10", "starting_structure": "a calculated one from the Alexandria database"}, "values": {"plasma_frequency_eV": 2.81, "rms_fermi_velocity_1e5_m_per_s": 4.72, "resistivity_times_mean_free_path_1e-16_ohm_m2": 32.1, "lowest_plasma_frequency_eV": 1.18, "highest_plasma_frequency_eV": 3.34, "resistivity_times_mean_free_path_along_best_axis_1e-16_ohm_m2": 23.2, "resistivity_times_mean_free_path_along_worst_axis_1e-16_ohm_m2": 141}, "ground_state": {"method": "r²SCAN+rVV10", "program": "dft", "energy_above_hull_meV_per_atom": 47, "magnetic_order": "none"}, "notes_on_the_results": {"notes": ["The plasma frequency is 3.34 eV in the ab plane and 1.18 along c, with a root mean square of 2.81. On their own k-mesh, these sums have 0.43 states per eV and atom at the Fermi level.", "The resistivity times λ is 23.2 × 10⁻¹⁶ Ω m² in the ab plane and 141 along c, with a harmonic mean of 32.1."]}, "run_times": {"this_property": ["r²SCAN+rVV10 single point with band energies, 2 runs (6 atoms, 243 k-points): 18 s (bands at 60 k-points) and 20 s (bands at 108 k-points) on 4 vCPUs (AMD EPYC).", "r²SCAN+rVV10 single point with band energies (6 atoms, 243 k-points, bands at 320 k-points): 14 s on 16 vCPUs (AMD EPYC).", "BoltzTraP2, band interpolation and Boltzmann transport, 2 runs (6 atoms, 3 bands): 3 s (60 irreducible k-points) and 3 s (108 irreducible k-points) on 4 vCPUs (AMD EPYC).", "Together these used 6.7 vCPU-minutes."]}}